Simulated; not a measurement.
{"series": "Core levels after adsorption of ethyl compounds, EtX, on hydroxylated monoclinic HfO₂(-111), with 2.3 terminal OH and 2.3 bridging OH per nm²", "what_changes": "the head group X", "about": "These values are gathered from the members' own records, and the series may have further members that aren't given here. A pair of members is compared in the methods that have both. The methods disagree on it if two put it in opposite orders, each by more than any stated margin, and it's otherwise too close to tell if one is within that margin. Signs are counted likewise. A percentage is null where the mean size is within the margin. Agreement between methods doesn't show that they're right.", "quantities": [{"quantity": "O 1s binding energy from the clean face's vacuum level, in eV", "methods_and_checks": ["Plane-wave PAW DFT in VASP 6.6.1, as the difference of total energies with and without a core hole, corrected on a surface for the hole's periodic images. Each functional takes the same structure, which r²SCAN+rVV10 in our DFT code relaxed, mostly from a learned potential's proposal. Each element's binding energies are tied to one measured line, so the functionals' agreement on their size shows little, and it's their changes between members that test them. The runs have a frozen core, and on our test molecules r²SCAN's 2p shifts of Al, Si, P and S were on average 6 to 7% larger than all-electron PySCF's, by up to 0.6 eV, and some metals' were off by as large a share or more. A small shift whose initial- and final-state parts nearly cancel can be off by a larger one. A member with unlike atoms of an element gives the sort that its note names. Unless the quantity names an element, that atom can be of another element from one member to the next, as the one that binds comes first. Outside metals each face has its own zero, its vacuum level, so a change of binding energy between faces includes that of their potentials, and spectra wouldn't show it as it stands. Members can differ in their site and coverage, and their own records have the known errors."], "members": [{"member": "EtOH", "note": "1s of O in EtOH, bonded to H and C, and to Hf of the surface; its sort is unchecked against measurements", "r²SCAN": 537.82, "HSE06": 537.83, "PBEsol": 537.83}, {"member": "EtCOOH", "note": "1s of O in EtCOOH, bonded to C, and to Hf of the surface; its sort is unchecked against measurements", "r²SCAN": 537.46, "HSE06": 537.43, "PBEsol": 537.47}], "agreement": {"margin": 0.1, "all methods": {"on_each_member's_sign": {"agree": 2, "disagree": 0}, "on_each_pair's_order": {"agree": 1, "disagree": 0}}, "HSE06 against r²SCAN": {"on_each_member's_sign": {"agree": 2, "disagree": 0}, "on_each_pair's_order": {"agree": 1, "disagree": 0}, "mean_difference": -0.01, "mean_absolute_difference_as_percent_of_the_mean_size": 0.0, "mean_absolute_difference_in_changes_between_members_as_percent_of_their_mean_size": 11.1}, "PBEsol against r²SCAN": {"on_each_member's_sign": {"agree": 2, "disagree": 0}, "on_each_pair's_order": {"agree": 1, "disagree": 0}, "mean_difference": 0.01, "mean_absolute_difference_as_percent_of_the_mean_size": 0.0, "mean_absolute_difference_in_changes_between_members_as_percent_of_their_mean_size": 0.0}}}, {"quantity": "shift of the named atom's line from the free molecule's, in eV", "methods_and_checks": ["Plane-wave PAW DFT in VASP 6.6.1, as the difference of total energies with and without a core hole, corrected on a surface for the hole's periodic images. Each functional takes the same structure, which r²SCAN+rVV10 in our DFT code relaxed, mostly from a learned potential's proposal. Each element's binding energies are tied to one measured line, so the functionals' agreement on their size shows little, and it's their changes between members that test them. The runs have a frozen core, and on our test molecules r²SCAN's 2p shifts of Al, Si, P and S were on average 6 to 7% larger than all-electron PySCF's, by up to 0.6 eV, and some metals' were off by as large a share or more. A small shift whose initial- and final-state parts nearly cancel can be off by a larger one. A member with unlike atoms of an element gives the sort that its note names. Unless the quantity names an element, that atom can be of another element from one member to the next, as the one that binds comes first. Outside metals each face has its own zero, its vacuum level, so a change of binding energy between faces includes that of their potentials, and spectra wouldn't show it as it stands. Members can differ in their site and coverage, and their own records have the known errors."], "members": [{"member": "EtOH", "note": "1s of O in EtOH, bonded to H and C, and to Hf of the surface; counted from free EtOH's O bonded to H and C; its sort is unchecked against measurements", "r²SCAN": -0.94, "HSE06": -0.93, "PBEsol": -1.0}, {"member": "EtSH", "note": "2p3/2 of S in EtSH, bonded to H and C, and to Hf of the surface; counted from free EtSH's S bonded to H and C; its sort is unchecked against measurements", "r²SCAN": -1.0, "HSE06": -0.95, "PBEsol": -1.05}, {"member": "EtCOOH", "note": "1s of O in EtCOOH, bonded to C, and to Hf of the surface; counted from free EtCOOH's O bonded to C; its sort is unchecked against measurements", "r²SCAN": -0.6, "HSE06": -0.63, "PBEsol": -0.66}, {"member": "EtI", "note": "3d5/2 of I in EtI, bonded to C, and to Hf of the surface; counted from free EtI's I bonded to C; its sort is unchecked against measurements", "r²SCAN": -0.34, "HSE06": -0.32, "PBEsol": -0.4}], "agreement": {"margin": 0.1, "all methods": {"on_each_member's_sign": {"agree": 4, "disagree": 0}, "on_each_pair's_order": {"agree": 5, "disagree": 0, "too_close_to_tell": 1}}, "HSE06 against r²SCAN": {"on_each_member's_sign": {"agree": 4, "disagree": 0}, "on_each_pair's_order": {"agree": 5, "disagree": 0, "too_close_to_tell": 1}, "mean_difference": 0.0125, "mean_absolute_difference_as_percent_of_the_mean_size": 3.8, "mean_absolute_difference_in_changes_between_members_as_percent_of_their_mean_size": 10.8}, "PBEsol against r²SCAN": {"on_each_member's_sign": {"agree": 4, "disagree": 0}, "on_each_pair's_order": {"agree": 5, "disagree": 0, "too_close_to_tell": 1}, "mean_difference": -0.0575, "mean_absolute_difference_as_percent_of_the_mean_size": 8.0, "mean_absolute_difference_in_changes_between_members_as_percent_of_their_mean_size": 1.3}}}, {"quantity": "C 1s binding energy from the clean face's vacuum level, in eV", "methods_and_checks": ["Plane-wave PAW DFT in VASP 6.6.1, as the difference of total energies with and without a core hole, corrected on a surface for the hole's periodic images. Each functional takes the same structure, which r²SCAN+rVV10 in our DFT code relaxed, mostly from a learned potential's proposal. Each element's binding energies are tied to one measured line, so the functionals' agreement on their size shows little, and it's their changes between members that test them. The runs have a frozen core, and on our test molecules r²SCAN's 2p shifts of Al, Si, P and S were on average 6 to 7% larger than all-electron PySCF's, by up to 0.6 eV, and some metals' were off by as large a share or more. A small shift whose initial- and final-state parts nearly cancel can be off by a larger one. A member with unlike atoms of an element gives the sort that its note names. Unless the quantity names an element, that atom can be of another element from one member to the next, as the one that binds comes first. Outside metals each face has its own zero, its vacuum level, so a change of binding energy between faces includes that of their potentials, and spectra wouldn't show it as it stands. Members can differ in their site and coverage, and their own records have the known errors."], "members": [{"member": "EtOH", "note": "1s of C in EtOH, bonded to 2 H, O and C; its sort is unchecked against measurements", "r²SCAN": 291.52, "HSE06": 291.58, "PBEsol": 291.45}, {"member": "EtSH", "note": "1s of C in EtSH, bonded to 2 H, C and S; its sort is unchecked against measurements", "r²SCAN": 290.45, "HSE06": 290.5, "PBEsol": 290.41}, {"member": "EtCOOH", "note": "1s of C in EtCOOH, bonded to 2 O and C; its own record has a doubt; its sort is unchecked against measurements. Its energy was slow to settle, probably as electrons drifted into a level that the hole pulls down, so every functional's value may include some or all of that transfer.", "HSE06": 294.51, "PBEsol": 293.99}, {"member": "EtI", "note": "1s of C in EtI, bonded to 2 H, C and I; its sort is unchecked against measurements", "r²SCAN": 290.81, "HSE06": 290.89, "PBEsol": 290.76}]}, {"quantity": "shift from the substrate's own line, of a surface atom that the species has changed, in eV", "methods_and_checks": ["Plane-wave PAW DFT in VASP 6.6.1, as the difference of total energies with and without a core hole, corrected on a surface for the hole's periodic images. Each functional takes the same structure, which r²SCAN+rVV10 in our DFT code relaxed, mostly from a learned potential's proposal. Each element's binding energies are tied to one measured line, so the functionals' agreement on their size shows little, and it's their changes between members that test them. The runs have a frozen core, and on our test molecules r²SCAN's 2p shifts of Al, Si, P and S were on average 6 to 7% larger than all-electron PySCF's, by up to 0.6 eV, and some metals' were off by as large a share or more. A small shift whose initial- and final-state parts nearly cancel can be off by a larger one. A member with unlike atoms of an element gives the sort that its note names. Unless the quantity names an element, that atom can be of another element from one member to the next, as the one that binds comes first. Outside metals each face has its own zero, its vacuum level, so a change of binding energy between faces includes that of their potentials, and spectra wouldn't show it as it stands. Members can differ in their site and coverage, and their own records have the known errors."], "members": [{"member": "EtOH", "note": "4f7/2 of surface Hf bonded to 6 O, and to O of the species; its sort is unchecked against measurements", "r²SCAN": 0.16, "HSE06": 0.18, "PBEsol": 0.15}, {"member": "EtSH", "note": "4f7/2 of surface Hf bonded to 6 O, and to S of the species; its sort is unchecked against measurements", "r²SCAN": 0.1, "HSE06": 0.12, "PBEsol": 0.1}, {"member": "EtCOOH", "note": "4f7/2 of surface Hf bonded to 6 O, and to O of the species; its sort is unchecked against measurements", "r²SCAN": 0.2, "HSE06": 0.22, "PBEsol": 0.19}, {"member": "EtI", "note": "4f7/2 of surface Hf bonded to 6 O, and to I of the species; its sort is unchecked against measurements", "r²SCAN": 0.22, "HSE06": 0.25, "PBEsol": 0.2}], "agreement": {"margin": 0.1, "all methods": {"on_each_member's_sign": {"agree": 3, "disagree": 0, "too_close_to_tell": 1}, "on_each_pair's_order": {"agree": 0, "disagree": 0, "too_close_to_tell": 6}}, "HSE06 against r²SCAN": {"on_each_member's_sign": {"agree": 3, "disagree": 0, "too_close_to_tell": 1}, "on_each_pair's_order": {"agree": 1, "disagree": 0, "too_close_to_tell": 5}, "mean_difference": 0.0225, "mean_absolute_difference_as_percent_of_the_mean_size": 13.2, "mean_absolute_difference_in_changes_between_members_as_percent_of_their_mean_size": null}, "PBEsol against r²SCAN": {"on_each_member's_sign": {"agree": 3, "disagree": 0, "too_close_to_tell": 1}, "on_each_pair's_order": {"agree": 0, "disagree": 0, "too_close_to_tell": 6}, "mean_difference": -0.01, "mean_absolute_difference_as_percent_of_the_mean_size": 5.9, "mean_absolute_difference_in_changes_between_members_as_percent_of_their_mean_size": null}}}]}